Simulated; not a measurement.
{"formula": "RuRh2Al8", "space_group": "Immm", "property": "orbital make-up of the electronic states", "method": {"name": "r²SCAN, with Löwdin's projections of the states", "program": "our DFT code", "known_error": "In our tests on 61 crystals, our DFT code and VASP agreed within 0.05 eV on a centre and 1 point on a share nine times in ten, but another choice of orbitals often changes a share by 10 to 60% of itself, and typically moves a centre by 0.1 eV, or by 0.3 for an early metal's d and 0.7 for a metal's p."}, "notes": ["Our DFT code projects the states on free atoms' orbitals, made orthogonal by Löwdin's method, and our own script averages over energy, so counts and shares are approximate.", "A shell's centre is the mean energy of the middle 80% of its filled states, over all its element's atoms, and its marks are the means around their 10% and 90% points. Its count includes its share of the bonds, so a formally empty shell has one too.", "Energies are from the Fermi level, and states are counted down to −12 eV, or −17 for Al 3p. A shell may have gaps between its marks, so its centre is a mean and needn't be a level. Weight in a distant band can pull a mark far out, and the centre too.", "Densities of states are of both spins, and are converged to about 5%, except beside narrow peaks and in dips. Those at the Fermi level are averaged over about 0.1 eV, so beside a steep edge they take in its tail.", "The rest of the states lies in shells that aren't named, such as most elements' outer s, or in no orbital, as between the atoms. Most metals' empty p shells aren't projected on, so their neighbours' counts and shares take in part of that weight."], "values": {"filled_shells": {"Ru 4d": {"electrons_per_atom": 7.7, "centre_eV": -3.06, "lower_mark_eV": -5.5, "upper_mark_eV": -1.1}, "Rh 4d": {"electrons_per_atom": 8.5, "centre_eV": -3.69, "lower_mark_eV": -5.7, "upper_mark_eV": -2.0}, "Al 3p": {"electrons_per_atom": 2.1, "centre_eV": -4.64, "lower_mark_eV": -8.7, "upper_mark_eV": -1.3}}, "states_at_the_fermi_level_per_eV_per_atom": 0.27, "mean_states_per_eV_per_atom_in_ranges_from_the_fermi_level": {"−1.5 to 0 eV": 0.26, "−0.3 to 0 eV": 0.27, "0 to 0.3 eV": 0.28, "0 to 1.5 eV": 0.33}, "shares_at_the_fermi_level_percent": {"Al 3p": 45, "Ru 4d": 23, "Rh 4d": 19, "the rest": 13}, "states_at_the_fermi_level_per_eV_per_atom_of_its_element": {"Ru 4d": 0.68, "Rh 4d": 0.28, "Al 3p": 0.16}}, "structure": {"cell": {"a": 4.071, "b": 7.325, "c": 10.861}, "sites": [["Ru", "2a", 0, 0, 0], ["Rh", "4i", 0, 0, 0.3011], ["Al", "4h", 0, 0.1859, 0.5], ["Al", "4j", 0.5, 0, 0.1404], ["Al", "8l", 0, 0.2802, 0.1599]], "relaxed_in": "r²SCAN", "starting_structure": "a calculated one from the Alexandria database"}, "ground_state": {"method": "r²SCAN", "program": "our DFT code", "energy_above_hull_meV_per_atom": 70, "magnetic_order": "none"}, "notes_on_the_results": {"notes": ["Within 1.5 eV of the Fermi level the density of states, per eV and atom and averaged over about 0.1 eV, is highest (0.52) at +1.30 eV. Within 1.5 eV of the Fermi level it is lowest (0.23) at −0.70 eV."]}, "run_times": {"this_property": ["Our DFT code, r²SCAN single point with density of states (11 atoms, 10×10×10 k-mesh, 18×18×18 k-mesh for the density of states): 27 s on 16 vCPUs (AMD EPYC)."]}}